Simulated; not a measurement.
{"formula": "As2Te3", "space_group": "C2/m", "property": "a dopant's or impurity's charge states, levels and formation energy", "of": {"defect": "interstitial Na"}, "series": ["Guests between the atoms in As2Te3 (C2/m)", "Na between the atoms in different crystals"], "results": {"r²SCAN+rVV10": {"method": {"name": "r²SCAN+rVV10 supercell at one k-point, searched from several starting structures in PBEsol, corrected for its size, and set against HSE06's band edges", "program": "VASP 6.6.1 for the supercells and the alignment of the band edges, and our DFT code for the host's permittivities, gap in HSE06 and competing phases, with our own scripts for the search, the relaxations and the size correction", "known_error": "As it's run here, against 10 measured levels of interstitials (all in Si or Ge), this method was 0.08 eV off on average, or 7% of the gap (18% at worst), where guessing mid-gap is 27% off. Any that it didn't find in the gap (2) count as at its edge. That passed our mark. For impurities of all sorts it missed our pass mark in Ge, since it lacked over a fifth of the levels and it often mistook the change from one guest to another: 29 levels were 24% of the gap off on average, and mostly too high. The tests of the method as it's run here weren't blind: the calculation, and our rules for which values count, were refined after results on those cases had been seen, though nothing was fitted to them. Formation energies were checked only for 8 interstitial 3d metals in Si, and were 0.43 eV (16%) from measured ones on average, and mostly too low.", "formation_energies": "They are VASP's, and aren't shifted to our DFT code's, since no repeat in that code gave one. Only one of the host's elements is set by our DFT code's formation energy of the host. VASP's PAW files here are lighter, and on 247 binary compounds such files' formation energies differed from our DFT code's by 2% on average, but by up to 0.6 eV an ion in oxides."}, "values": {"stable_charges": null, "transition_levels": null, "formation_energy_with_fermi_level_at_valence_band_top_eV": null, "formation_energy_with_fermi_level_in_mid_gap_eV": null}}, "HSE06": {"method": {"name": "HSE06 supercell at one k-point, with the atoms relaxed from where r²SCAN+rVV10 left them after a search in PBEsol, and also from where the other hybrid did, and corrected for its size", "program": "Our DFT code, after the semilocal runs in VASP 6.6.1, with our own scripts for the search, the relaxations and the size correction", "known_error": "As it's run here, against 9 measured levels of interstitials (all in Si or Ge), this method was 0.13 eV off on average, or 12% of the gap (28% at worst), where guessing mid-gap is 26% off. Any that it didn't find in the gap (2) count as at its edge. That missed our pass mark, since it lacked over a fifth of the levels. It gave no value for 1 more. For impurities of all sorts it missed our pass mark in Ge, since it lacked over a fifth of the levels and it often mistook the change from one guest to another: 30 levels were 24% of the gap off on average, and mostly too high. The tests of the method as it's run here weren't blind: the calculation, and our rules for which values count, were refined after results on those cases had been seen, though nothing was fitted to them."}, "values": {"stable_charges": null, "transition_levels": null}}, "DD-RSH-CAM": {"method": {"name": "DD-RSH-CAM supercell at one k-point, with the atoms relaxed from where r²SCAN+rVV10 left them after a search in PBEsol, and also from where the other hybrid did, and corrected for its size", "program": "Our DFT code, after the semilocal runs in VASP 6.6.1, with our own scripts for the search, the relaxations and the size correction", "known_error": "As it's run here, against 9 measured levels of interstitials (all in Si or Ge), this method was 0.23 eV off on average, or 20% of the gap (54% at worst), and mostly too high, where guessing mid-gap is 26% off. Any that it didn't find in the gap (2) count as at its edge. That missed our pass mark, since it lacked over a fifth of the levels. It gave no value for 1 more. For impurities of all sorts it missed our pass mark in Ge, since it lacked over a fifth of the levels and it often mistook the change from one guest to another: 30 levels were 23% of the gap off on average, and mostly too high. The tests of the method as it's run here weren't blind: the calculation, and our rules for which values count, were refined after results on those cases had been seen, though nothing was fitted to them."}, "values": {"stable_charges": null, "transition_levels": null}}}, "explaining_quantities": {"about": "These are for the first supercell, and the charges that came out stable, except those whose energy is only an estimate. Each functional relaxes from the last one's structure, and stops once it's predicted to gain under 8 meV more (16 in r²SCAN, after its first step), so distances may be a few hundredths of an Å off its own minimum, or still the last one's. One k-point can split bonds that should be equal, by as much as 6% for a soft centre in a narrow gap, and so a splitting of that size doesn't show a real distortion. A guest's move off its site may be false too. Orbitals are Kohn–Sham ones at the supercell's one k-point, which misses the band edges, and count from that functional's own valence-band top with no correction for the cell's charge, so they aren't transition levels. The nearest atoms needn't all be bonded.", "host_band_edges_on_r²SCAN+rVV10's_structure_with_the_mean_potentials_aligned": {"r²SCAN+rVV10": {"valence_band_top_eV": 0.0, "conduction_band_bottom_eV": 0.52}, "HSE06": {"valence_band_top_eV": -0.15, "conduction_band_bottom_eV": 0.61}}, "r²SCAN+rVV10": {"moments_and_shares": "within VASP's atomic spheres", "by_charge": {"+1": {"is_settled": false, "nearest_atoms_Å": {"Te": [3.04, 3.04], "As": [3.34, 3.34]}, "largest_move_of_a_host_atom_Å": 0.33, "the_cell's_moment_μB": 0, "highest_filled_orbital": {"eV": -0.12, "percent_on_the_guest": 0}, "lowest_empty_orbital": {"eV": 0.62, "percent_on_the_guest": 0}}}}, "HSE06": {"moments_and_shares": "Hirshfeld's and Voronoi's, in our DFT code", "by_charge": {"+1": {"is_settled": false, "nearest_atoms_Å": {"Te": [3.02, 3.02], "As": [3.37, 3.37]}, "largest_move_of_a_host_atom_Å": 0.31, "the_cell's_moment_μB": 0, "highest_filled_orbital": {"eV": -0.16, "percent_on_the_guest": 0}, "lowest_empty_orbital": {"eV": 0.9, "percent_on_the_guest": 1}}, "-1": {"is_settled": false, "nearest_atoms_Å": {"As": [3.0, 3.11], "Te": [2.91, 3.0]}, "largest_move_of_a_host_atom_Å": 1.3, "the_cell's_moment_μB": 0, "highest_filled_orbital": {"eV": -0.09, "percent_on_the_guest": 1}, "lowest_empty_orbital": {"eV": 0.93, "percent_on_the_guest": 1}}}}, "DD-RSH-CAM": {"moments_and_shares": "Hirshfeld's and Voronoi's, in our DFT code", "by_charge": {"+1": {"is_settled": false, "nearest_atoms_Å": {"Te": [3.02, 3.02], "As": [3.35, 3.35]}, "largest_move_of_a_host_atom_Å": 0.32, "the_cell's_moment_μB": 0, "highest_filled_orbital": {"eV": -0.14, "percent_on_the_guest": 0}, "lowest_empty_orbital": {"eV": 0.76, "percent_on_the_guest": 1}}, "-1": {"is_settled": false, "nearest_atoms_Å": {"As": [2.99, 3.1], "Te": [2.9, 2.96, 3.0]}, "largest_move_of_a_host_atom_Å": 1.31, "the_cell's_moment_μB": 0, "highest_filled_orbital": {"eV": -0.08, "percent_on_the_guest": 1}, "lowest_empty_orbital": {"eV": 0.79, "percent_on_the_guest": 1}}}}}, "structure": {"host": {"relaxed_in": "r²SCAN+rVV10", "relaxed_by": "our DFT code", "cell": {"a": 14.613, "b": 4.022, "c": 9.989, "beta": 94.73}, "sites": [["As", "4i", 0.1175, 0, 0.4386], ["As", "4i", 0.2951, 0, 0.8586], ["Te", "4i", 0.1283, 0, 0.9679], ["Te", "4i", 0.2785, 0, 0.3361], ["Te", "4i", 0.4653, 0, 0.7121]], "starting_structure": "a measured one from the Crystallography Open Database"}, "defect_in_r²SCAN+rVV10": {"supercell_vectors_Å": [[-0.856, 0.0, 9.952], [7.307, -10.054, 0.024], [7.307, 10.054, 0.024]], "the_16_nearest_atoms_from_the_guest_by_charge_Å": {"+1, not settled": [["Te", -2.08, -2.07, 0.4], ["Te", 2.08, -2.07, -0.4], ["Te", 2.09, 2.08, -0.39], ["Te", -2.09, 2.08, 0.39], ["Te", 0.14, 0.0, 3.04], ["Te", -0.15, 0.0, -3.04], ["As", -3.02, 0.0, -1.44], ["As", 3.02, 0.0, 1.44], ["Te", -0.18, -3.93, -2.71], ["Te", 0.18, -3.94, 2.71], ["Te", 0.18, 3.94, 2.71], ["Te", -0.18, 3.94, -2.71], ["As", 1.27, 2.07, 4.3], ["As", 1.26, -2.06, 4.31], ["As", -1.27, 2.07, -4.3], ["As", -1.27, -2.06, -4.31]]}}}, "notes": {"on all the methods": ["Charges from +1 to −1 were calculated, in a supercell of 50 atoms whose images lie 10.0 Å apart. There, at one mean-value k-point, away from Γ, VASP relaxed 23 defect structures with PBEsol, and then, with r²SCAN+rVV10, the best at each charge that the defect held. A relaxation stops, often at its first step in the second functional, once it is predicted to gain under 4 meV more in the first or 8 meV in the second (16 after its first step), and that gain is counted. One that runs out of steps may have up to 50 meV left. The size correction (after Kumagai and Oba) uses a static permittivity of 21 to 140 by axis.", "Only its likeliest places were calculated, so a lower one may have been missed.", "A guest that takes a host atom's site, and leaves that atom between the others, can count as this defect too, but the search often misses such forms. The values aren't compared with those of the two as separate defects, which may cost less.", "Only the nearest neighbours are listed, so longer bonds may be left out.", "Every value leaves out spin–orbit coupling, which in r²SCAN+rVV10 narrows the host's gap by 0.14 eV (26%).", "The host was relaxed with its symmetry kept. On a coarser k-mesh that both codes took, VASP's gap with the supercell's PAW files differs from our DFT code's in HSE06 by −0.042 eV (−5.5%), and in DD-RSH-CAM by −0.019 eV (−3.1%). The conduction-band bottom is set by our DFT code's gap, so depths below it from VASP's cells would change by as much against VASP's own.", "DD-RSH-CAM's share of exact exchange comes from the electronic permittivity in r²SCAN, and wasn't made self-consistent. Fitted to the screening in the random-phase approximation on r²SCAN's bands, its inverse range is 1.20 Å⁻¹.", "The search can miss a lower structure. In the quickest 59 settled defects of a random sample, twelve further random starting structures at each charge that they held lowered the least energy at some Fermi level by over 0.1 eV in 8, in r²SCAN's first supercell, and by up to 1.3 eV (26% of that gap). This record's search had no such random structures.", "These energies are the first supercell's alone, at one k-point. ", "To scale any error here, 0.1 eV is 13% of this crystal's gap in HSE06. The tests and other runs of ours that the methods' notes cite mostly used earlier builds of the programs."], "on r²SCAN+rVV10": ["The band edges are HSE06's, by our DFT code, 0.8 eV apart, with the top placed by VASP. Aligned by the mean electrostatic potential, HSE06's valence-band top lies 0.15 eV below r²SCAN+rVV10's, and its conduction-band bottom 0.09 eV above r²SCAN+rVV10's, whose gap is 0.52 eV with the supercell's settings. Unless it is said below, a deep level stays put while those edges move, so its depth changes by that edge's shift.", "The defect's levels aren't settled, since at a charge of −1 a rearrangement reached the far half of the cell. Started from the same rearrangement, the perfect supercell gains nothing that matters in PBEsol, so the rearrangement is the defect's own, and reaches too far for this cell.", "The study goes on without counting those runs of the defect, so none of the numbers below is settled. As the Fermi level rises through the gap, the defect's charge goes from +1 to 0. (+1/0) is shallow: no deeper state of its electron was found, and a hydrogen-like model with a calculated band mass of 0.18 free-electron masses binds it by under 0.01 eV.", "Formation energy, not settled: 0.84 eV with the Fermi level in mid-gap (0.46 eV at the valence-band top and 1.22 eV at the conduction-band bottom), under the conditions of growth that favour the defect most, with a chemical potential, counted from the element at 0 K, of −1.83 eV for Na, in equilibrium with elemental As and solid NaTe₃ from the Materials Project.", "At a charge of +1 and −1 at least one starting structure didn't settle, or moved atoms too far out for this cell, and is left out.", "These further numbers aren't settled. A state at a charge of 0 isn't counted, since some of the charge is in a band. Another state at a charge of −1 isn't counted, since a rearrangement reached the far half of the cell, and some of the charge is in a band. If they are counted, then by r²SCAN+rVV10's own states, at +1, 0 and −1, (+1/0) lies 0.57 eV inside the conduction band, and the uncounted state at a charge of −1 misses being stable by 0.03 eV. A carrier in a wide orbital is counted from its band edge there, and moves with it from r²SCAN to HSE06. The energy of so spread an electron depends on the cell. At its one k-point, the perfect crystal's lowest empty level lies 0.07 eV above the conduction-band bottom.", "The chemical potentials rest on energies at 0 K in r²SCAN+rVV10, by our DFT code, of the elements, the host and any competing phases, each relaxed within its symmetry and searched for lower magnetic states in small cells. Those phases were picked from lists of known and predicted crystals by earlier calculations and learned potentials' estimates, so one may have been missed. Unmeasured cells that seem to be only the host with a little of the guest weren't counted."], "on HSE06": ["The defect's levels aren't settled, since at a charge of −1 a rearrangement reached the far half of the cell. Started from the same rearrangement, the perfect supercell gains nothing that matters in PBEsol, so the rearrangement is the defect's own, and reaches too far for this cell. The study goes on without counting those runs of the defect, so none of the numbers below is settled.", "Our DFT code then relaxed the perfect cell and five of the defect's structures in HSE06, on the same lattice but without dispersion forces. The perfect cell's atoms moved by up to 0.03 Å, which gained 0.08 eV, and the defect's structures were given the same moves beforehand. The valence-band top and the gap of 0.73 eV are HSE06's by our DFT code for the crystal's own cell, whose atoms were relaxed likewise, but on a k-mesh and with its symmetry kept. That narrowed the gap by 0.03 eV.", "At each structure's end our DFT code searched for a lower electronic state, with the net spin free. The atoms were held in that search, so it can miss a state that is lower only once they have moved. For the states that count it found none more than 0.03 eV lower.", "At a charge of −1 the defect was also relaxed from the structure and spin that it has in DD-RSH-CAM, which gave no clearly lower state that it holds tightly.", "As the Fermi level rises through the gap, the defect's charge goes from +1 to −1. (+1/−1) lies 0.68 eV above the valence-band top and 0.05 eV below the conduction-band bottom. It takes more than one electron at once, but there the charge 0 lies 0.05 eV higher by a hydrogen-like estimate, so near that a negative U isn't shown.", "Counting from the valence-band top, the study from r²SCAN+rVV10's energies, in HSE06's gap of 0.76 eV on r²SCAN's structure, has (+1/0) shallow, under 0.01 eV from the conduction-band bottom by a hydrogen-like model.", "In HSE06 some of the charge is in a band at a charge of 0, so that state is left out.", "The defect's own relaxation in HSE06 gained 0.02 eV at +1 and 0.68 eV at −1.", "At a charge of +1 and −1 at least one starting structure didn't settle, or moved atoms too far out for this cell, and is left out. At a charge of −1 the defect has more electrons than its kind usually holds. The extra electrons may be trapped on the host's atoms beside it, and no run shows whether they would be lower if trapped far away.", "These further numbers aren't settled. Another state at a charge of −1 isn't counted, since a rearrangement reached the far half of the cell before the hybrid's own relaxation, and some of the charge is in a band. If it is counted, then by HSE06's own states, at +1, 0 and −1, the uncounted state at a charge of −1 misses being stable by 0.08 eV. The energy of so spread an electron depends on the cell. At its one k-point, the perfect crystal's lowest empty level lies 0.13 eV above the conduction-band bottom, and the electron gains up to 0.09 eV by exchange with itself."], "on DD-RSH-CAM": ["The defect's levels aren't settled, since at a charge of −1 a rearrangement reached the far half of the cell. Started from the same rearrangement, the perfect supercell gains nothing that matters in PBEsol, so the rearrangement is the defect's own, and reaches too far for this cell. The study goes on without counting those runs of the defect, so none of the numbers below is settled.", "Our DFT code then relaxed the perfect cell and five of the defect's structures in DD-RSH-CAM, on the same lattice but without dispersion forces. The perfect cell's atoms moved by up to 0.02 Å, which gained 0.02 eV, and the defect's structures were given the same moves beforehand. The valence-band top and the gap of 0.60 eV are DD-RSH-CAM's by our DFT code for the crystal's own cell, whose atoms were relaxed likewise, but on a k-mesh and with its symmetry kept. That hardly changed the gap. DD-RSH-CAM's share of exact exchange falls from 100% at short range to 3% at long range, which is the inverse of the crystal's electronic permittivity, and is half way between at 0.4 Å.", "At each structure's end our DFT code searched for a lower electronic state, with the net spin free. The atoms were held in that search, so it can miss a state that is lower only once they have moved. For the states that count it found none more than 0.03 eV lower.", "At a charge of −1 the defect was also relaxed from the structure and spin that it has in HSE06, which gave the state that counts, whose gain on relaxing is from there.", "As the Fermi level rises through the gap, the defect's charge goes from +1 to −1. (+1/−1) lies 0.60 eV above the valence-band top and 0.00 eV below the conduction-band bottom. It takes more than one electron at once, but there the charge 0 lies 0.00 eV higher by a hydrogen-like estimate, so near that a negative U isn't shown.", "Counting from the valence-band top, the study from r²SCAN+rVV10's energies, in HSE06's gap of 0.8 eV, has (+1/0) shallow, under 0.01 eV from the conduction-band bottom by a hydrogen-like model.", "In DD-RSH-CAM some of the charge is in a band at a charge of 0, so that state is left out.", "The defect's own relaxation in DD-RSH-CAM gained 0.02 eV at +1 and 0.03 eV at −1.", "At a charge of +1 and −1 at least one starting structure didn't settle, or moved atoms too far out for this cell, and is left out. At a charge of −1 the defect has more electrons than its kind usually holds. The extra electrons may be trapped on the host's atoms beside it, and no run shows whether they would be lower if trapped far away.", "These further numbers aren't settled. Another state at a charge of −1 isn't counted, since a rearrangement reached the far half of the cell before the hybrid's own relaxation, and some of the charge is in a band. If it is counted, then by DD-RSH-CAM's own states, at +1, 0 and −1, the uncounted state at a charge of −1 misses being stable by 0.02 eV. The energy of so spread an electron depends on the cell. At its one k-point, the perfect crystal's lowest empty level lies 0.13 eV above the conduction-band bottom, and the electron gains up to 0.06 eV by exchange with itself."]}, "run_times": ["HSE06 single point, with a search for lower states, in our DFT code (50 atoms): 402 s on 8 vCPUs (Intel Xeon).", "HSE06 relaxation, with a search for lower states, in our DFT code, 7 runs (50 to 51 atoms): 171 to 1,024 s each on 8 vCPUs (AMD EPYC, Intel Xeon).", "HSE06 band edges of the host in our DFT code (10 atoms): 23 s on 16 vCPUs (AMD EPYC).", "HSE06 relaxation of the host's own cell in our DFT code (10 atoms): 131 s on 8 vCPUs (Intel Xeon).", "HSE06 band edges of the host in our DFT code (10 atoms): 117 s on 8 vCPUs (Intel Xeon).", "DD-RSH-CAM single point, with a search for lower states, in our DFT code (50 atoms): 301 s on 8 vCPUs (AMD EPYC).", "DD-RSH-CAM relaxation, with a search for lower states, in our DFT code, 7 runs (50 to 51 atoms): 250 to 1,081 s each on 8 vCPUs (AMD EPYC, Intel Xeon).", "DD-RSH-CAM band edges of the host in our DFT code (10 atoms): 25 s on 16 vCPUs (AMD EPYC).", "DD-RSH-CAM relaxation of the host's own cell in our DFT code (10 atoms): 118 s on 8 vCPUs (Intel Xeon).", "DD-RSH-CAM band edges of the host in our DFT code (10 atoms): 53 s on 8 vCPUs (AMD EPYC)."]}